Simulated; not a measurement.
{"reaction": "BMe2(CH2tBu) → BMe2 + CH2tBu", "what": "Loss of CH2tBu from dimethyl(neopentyl)borane as a radical, in the gas", "ligands": {"Me": "methyl", "CH2tBu": "neopentyl"}, "about": "Each species is calculated as one uncharged molecule in vacuum, in its lowest form found, whatever its form in a real solid, liquid or vapour. Molecules are chosen to fill series, and some have never been made.", "series": ["Loss of CH2tBu from MMe2(CH2tBu) as a radical, in the gas", "Loss of X from BMe2X as a radical, in the gas"], "method": {"program": "The DFT code, in Gaussian basis sets, with all electrons and scalar relativity (X2C).", "structures": "Shapes, conformers and spins were searched with the learned potential OrbMol-v2. The lowest few of each spin were then relaxed in PBE0-D3(BJ), which also gave the harmonic vibrations. That used x2c-TZVPPall on C and H, and the energies' basis on other atoms.", "energies": "Single points on those structures, each with a search for lower electronic states, in x2c-TZVPPall (quadruple zeta from K on) with added diffuse functions, and with no counterpoise correction. Open shells are unrestricted, and so is a singlet where that lowers it. Each species has the spin that is lowest in ωB97M-V, which is the main method. ωB97M(2) is a double hybrid.", "CCSD(T)": "On restricted Hartree–Fock orbitals, in x2c-TZVPPall, plus MP2's change on going to x2c-QZVPPall with added diffuse functions. Hf to Hg instead have cc-pwCVTZ-PP and cc-pwCVQZ-PP, with core potentials. The valence is correlated, with any shells just under it, and the rest is frozen. It isn't extrapolated to a complete basis.", "thermal_terms": "An ideal gas at 1 bar, of rigid rotors with PBE0-D3(BJ)'s unscaled harmonic vibrations. The entropy of modes under about 100 cm⁻¹ is damped by Grimme's formula. Only one conformer counts, so entropies and free energies of floppy molecules are rough. All the methods share these terms, and the spin–orbit shift.", "charges_and_bond_orders": "Intrinsic charges and spin populations come from the DFT code's own form of intrinsic atomic orbitals, and bond orders are Wiberg–Mayer indices in similar orbitals.", "spin_orbit_coupling": "Only degenerate radicals' first-order lowering is counted, from their PBE0 orbitals, or for a free atom from the DFT code's built-in PBE atom."}, "check_against_measurements": "This reaction counts as unchecked, as the check had too few cases like it. On 36 measured main-group bond enthalpies (nearly all to H, halogens or alkyls, and none of them to Ga or In), ωB97M-V is off by a mean of 10 kJ/mol (3.1%), and passes the marks that were set beforehand.", "check_of_the_search": "Of 139 random reactions that were searched again, with 2.5 times the effort and other random starts, 0 of 263 species and 2 of 32 saddles came out over 4 kJ/mol lower. The largest fall in a barrier was 41 kJ/mol (13%). The reaction enthalpies moved by a mean of 0.1 kJ/mol (0.04%). That leaves out 1 whose repeat hadn't ended.", "products_less_reactants": {"enthalpy_at_298_K_kJ_per_mol": {"ωB97M-V": 422.7, "PBE0-D3(BJ)": 400.2, "r²SCAN-D4": 379.2, "ωB97M(2)": 421.0, "CCSD(T)": 414.3}, "agreement": "The 5 values agree on its sign. They span 44 kJ/mol, or 10% of ωB97M-V's.", "its_parts_kJ_per_mol": {"ωB97M-V electronic energy": 439.9, "spin–orbit shift": 0.0, "PBE0-D3(BJ) zero-point energy": -21.8, "heating to 298 K": 4.7}, "PBE0-D3(BJ)_entropy_at_298_K_J_per_mol_K": 203, "ωB97M-V_Gibbs_energy_at_1_bar_kJ_per_mol": {"298 K": 362, "500 K": 320, "700 K": 278}, "D3(BJ)_dispersion's_part_of_PBE0's_value_kJ_per_mol": 14.0}, "the_broken_bond_in_PBE0-D3(BJ)": {"ligand": "CH2tBu", "distances_Å": {"B–C": 1.574}, "bond_order": 1.02, "relaxed_force_constant_N_per_m": 353, "ligand's_intrinsic_charge_e": -0.11, "ligand's_Bader_charge_e": -0.66, "electronic_energy_to_part_the_unrelaxed_fragments_kJ_per_mol": 471, "their_relaxation_afterwards_kJ_per_mol": {"the rest": -9, "the ligand": -44}}, "ceilings_on_the_rate": {"method": "A rough ceiling, as no path was searched: the equilibrium constant, times the rate at which the two products would rejoin if every collision of hard spheres 5 Å across did so, and at most kT/h. A barrier to rejoining, a change of spin or the need to line up makes the real rate lower, perhaps by powers of ten. It's the forward rate alone, in the high-pressure limit, so a small molecule at a reactor's pressure can be far slower, and a surface far faster. The rates aren't checked against measurements, and an error of 10 kJ/mol changes one 8-fold at 300 °C. The methods share their entropies, whose error can be tenfold too, and isn't in the spread.", "200 °C": {"log10_of_the_rate_per_s": {"ωB97M-V": -26.1, "PBE0-D3(BJ)": -23.6, "r²SCAN-D4": -21.3, "ωB97M(2)": -25.9, "CCSD(T)": -25.1}, "spread_across_methods_in_powers_of_ten": 4.8, "in_ωB97M-V": {"set_by": "the products' parting", "ΔH_kJ_per_mol": 423, "log10_of_the_prefactor_of_exp(−ΔH/RT)_per_s": 20.6}}, "300 °C": {"log10_of_the_rate_per_s": {"ωB97M-V": -17.9, "PBE0-D3(BJ)": -15.9, "r²SCAN-D4": -14.0, "ωB97M(2)": -17.8, "CCSD(T)": -17.2}, "spread_across_methods_in_powers_of_ten": 4.0, "in_ωB97M-V": {"set_by": "the products' parting", "ΔH_kJ_per_mol": 423, "log10_of_the_prefactor_of_exp(−ΔH/RT)_per_s": 20.6}}, "400 °C": {"log10_of_the_rate_per_s": {"ωB97M-V": -12.2, "PBE0-D3(BJ)": -10.5, "r²SCAN-D4": -8.8, "ωB97M(2)": -12.1, "CCSD(T)": -11.6}, "spread_across_methods_in_powers_of_ten": 3.4, "in_ωB97M-V": {"set_by": "the products' parting", "ΔH_kJ_per_mol": 422, "log10_of_the_prefactor_of_exp(−ΔH/RT)_per_s": 20.5}}}, "species": [{"species": "BMe2(CH2tBu)", "name": "dimethyl(neopentyl)borane", "formula": "C7H17B", "spin": "singlet", "starts_relaxed": {"by the learned potential": 32, "by DFT, until clearly higher": 2}, "in_PBE0-D3(BJ)": {"bonds_to_the_centre": [{"ligand": "Me", "count": 2, "distances_Å": {"B–C": 1.57}, "bond_order": 1.03, "relaxed_force_constant_N_per_m": 359, "ligand's_intrinsic_charge_e": -0.13}, {"ligand": "CH2tBu", "count": 1, "distances_Å": {"B–C": 1.574}, "bond_order": 1.02, "relaxed_force_constant_N_per_m": 353, "ligand's_intrinsic_charge_e": -0.11}], "angles_degrees": {"C–B–C": [116, 117, 127]}, "centre's_charge_e": {"intrinsic": 0.38, "Bader": 2.0}, "dipole_moment_D": 0.15, "highest_filled_level_eV": -7.99, "orbital_gap_eV": 7.72, "zero_point_energy_kJ_per_mol": 594.4, "entropy_at_298_K_J_per_mol_K": 428, "strongest_harmonic_infrared_bands_[cm⁻¹,km/mol]": [[1325, 113], [1340, 104], [3035, 70], [3110, 122], [3125, 60]], "atoms_Å": "B 0.000 0.000 0.000; C -0.502 -0.461 -1.414; H 0.083 -1.291 -1.818; H -0.593 0.315 -2.173; H -1.516 -0.857 -1.259; C 0.773 -1.060 0.866; H 0.825 -0.835 1.933; H 1.807 -1.075 0.492; H 0.401 -2.079 0.729; C -0.859 3.794 0.951; C -0.771 2.645 -0.053; C 0.185 3.053 -1.171; C -2.167 2.395 -0.618; C -0.241 1.402 0.672; H -1.538 3.546 1.771; H -1.226 4.707 0.474; H 0.121 4.012 1.383; H 0.283 2.272 -1.926; H -0.165 3.959 -1.671; H 1.182 3.257 -0.771; H -2.170 1.607 -1.370; H -2.860 2.104 0.176; H -2.561 3.302 -1.085; H 0.694 1.665 1.189; H -0.918 1.169 1.513"}}, {"species": "BMe2", "name": "dimethylboron", "formula": "C2H6B", "spin": "doublet", "⟨S²⟩_in_ωB97M-V": 0.751, "starts_relaxed": {"by the learned potential": 16, "by DFT, until clearly higher": 1}, "in_PBE0-D3(BJ)": {"bonds_to_the_centre": [{"ligand": "Me", "count": 2, "distances_Å": {"B–C": 1.544}, "bond_order": 1.09, "relaxed_force_constant_N_per_m": 382, "ligand's_intrinsic_charge_e": -0.12}], "angles_degrees": {"C–B–C": [129]}, "centre's_charge_e": {"intrinsic": 0.25, "Bader": 1.37}, "centre's_intrinsic_spin_population": 0.91, "dipole_moment_D": 1.06, "highest_filled_level_eV": -4.94, "orbital_gap_eV": 4.09, "zero_point_energy_kJ_per_mol": 193.3, "entropy_at_298_K_J_per_mol_K": 291, "strongest_harmonic_infrared_bands_[cm⁻¹,km/mol]": [[1009, 20], [1174, 29], [1328, 125], [1450, 16], [3056, 39]], "atoms_Å": "B 0.000 0.000 0.000; C -0.591 -1.391 -0.316; H -1.678 -1.278 -0.183; H -0.285 -2.186 0.365; H -0.435 -1.714 -1.353; C 0.295 1.178 -0.953; H -0.325 1.179 -1.859; H 1.333 1.023 -1.287; H 0.269 2.165 -0.491"}}, {"species": "CH2tBu", "name": "neopentyl radical", "formula": "C5H11", "smiles": "[CH2]C(C)(C)C", "spin": "doublet", "⟨S²⟩_in_ωB97M-V": 0.753}], "run_times": ["search over shapes, conformers and spins, with the learned potential OrbMol-v2, 3 runs (9 to 25 atoms): 27 to 77 s each on 4 vCPUs (AMD EPYC).", "PBE0-D3(BJ) relaxations and vibrations, in the DFT code (25 atoms): 120 s on 8 vCPUs (AMD EPYC).", "single points in four functionals, with PBE0's charges and bond orders, in the DFT code (25 atoms): 130 s on 8 vCPUs (AMD EPYC).", "PBE0-D3(BJ) relaxations and vibrations, in the DFT code, 2 runs (9 to 16 atoms): 55 to 80 s each on 4 vCPUs (AMD EPYC).", "single points in four functionals, with PBE0's charges and bond orders, in the DFT code, 2 runs (9 to 16 atoms): 56 to 75 s each on 4 vCPUs (AMD EPYC).", "CCSD(T) in a triple-zeta basis, and MP2 in a quadruple-zeta one, in the DFT code (25 atoms): 428 s on 32 vCPUs (AMD EPYC).", "CCSD(T) in a triple-zeta basis, and MP2 in a quadruple-zeta one, in the DFT code (9 atoms): 32 s on 8 vCPUs (AMD EPYC).", "CCSD(T) in a triple-zeta basis, and MP2 in a quadruple-zeta one, in the DFT code (16 atoms): 175 s on 16 vCPUs (AMD EPYC).", "PBE0-D3(BJ) single points of the two unrelaxed fragments, in the DFT code (9 atoms): 7 s on 8 vCPUs (AMD EPYC)."]}